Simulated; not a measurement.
{"formula": "Bi2Te3", "space_group": "R-3m", "property": "point defect", "of": {"defect": "interstitial Te"}, "method": {"name": "r²SCAN+rVV10 supercell at one k-point, searched from several starting structures in PBEsol, corrected for its size, and set against HSE06's band edges, with the energies of the states that are stable or nearly so from a larger supercell of 95 atoms", "program": "VASP 6.6.1, with our DFT code for the band edges and the permittivity, and pydefect 0.10.1 for the correction", "known_error": "This sort of defect wasn't checked systematically, but donors' levels deeper than 0.1 eV were 0.4 eV from measured ones on average, and anion vacancies' 0.6 eV; formation energies were 0.5 eV off for Schottky and Frenkel pairs, nearly all in halides, and a like calculation of neutral oxygen vacancies was 0.8 eV off; those tests had no larger supercell."}, "notes": ["Charges from +4 to −2 were calculated, in a supercell of 50 atoms whose images lie 11.6 Å apart. There, at one mean-value k-point, away from Γ, VASP relaxed 34 defect structures with PBEsol, and then, with r²SCAN+rVV10, the best at each charge that the defect held. A relaxation stops, often at its first step in the second functional, once it is predicted to gain under 4 meV more in the first or 8 meV in the second, and that gain is counted. One that runs out of steps may have up to 50 meV left. The size correction (after Kumagai and Oba) uses a static permittivity of 23 to 101 by axis.", "The remaining notes are on the crystal's structure and ground state.", "The ground state's two gaps alone don't show whether spin–orbit coupling has inverted the bands.", "Without spin–orbit coupling, the gap in r²SCAN+rVV10 of a compound of Pb, Bi or Po can be far wider than the real one, as it is in PbTe and Bi₂Te₃.", "With spin–orbit coupling a gap in r²SCAN+rVV10 is usually too narrow, unless the bands are inverted, so it needn't be nearer the real one than the gap without."], "caution": "Some of these results are doubtful; see the notes after them.", "structure": {"cell": {"a": 4.393, "c": 31.468}, "sites": [["Bi", "6c", 0, 0, 0.3982], ["Te", "3a", 0, 0, 0], ["Te", "6c", 0, 0, 0.2141]], "relaxed_in": "r²SCAN+rVV10", "starting_structure": "a measured one from the Crystallography Open Database"}, "values": {"host_band_gap_eV": 0.85, "stable_charges": null, "transition_levels": [{"charges": "+4/+2", "above_valence_band_eV": null, "below_conduction_band_eV": null}, {"charges": "+2/+1", "above_valence_band_eV": null, "below_conduction_band_eV": null}, {"charges": "+1/0", "above_valence_band_eV": 0.23, "below_conduction_band_eV": 0.62}], "formation_energy_with_fermi_level_at_valence_band_top_eV": {"+4": 0.83, "+3": 1.05, "+2": null, "+1": 1.47, "0": 1.7, "-1": 2.91, "-2": 3.45}, "formation_energy_with_fermi_level_in_mid_gap_eV": null, "growth_for_these_energies": {"favours_the_defect": "most", "chemical_potentials_from_elements_at_0_K_eV": {"Te": 0.0}, "in_equilibrium_with": ["elemental Te"]}, "opposite_growth": {"chemical_potentials_from_elements_at_0_K_eV": {"Te": -0.43}, "in_equilibrium_with": ["solid Bi₄Te₃ from the Materials Project"], "adds_to_formation_energy_eV": 0.43}, "unpaired_electrons": {"+4": 0, "+2": 0, "+1": 1, "0": 0}, "capture_of_a_carrier": {"charge_before": 1, "captures": "electron", "zero_phonon_line_eV": 0.62, "relaxation_energy_eV": 0.27, "mean_phonon_energy_meV": 10, "huang_rhys_factor": 27.8, "classical_barrier_to_nonradiative_capture_eV": 0.12, "emission_peak_if_radiative_eV": 0.36, "emission_width_at_300_K_eV": 0.28}}, "ground_state": {"method": "r²SCAN+rVV10", "program": "our DFT code", "energy_above_hull_meV_per_atom": 0, "magnetic_order": "none"}, "notes_on_the_results": {"notes": ["Aligned by the mean electrostatic potential, HSE06's valence-band top lies 0.15 eV below r²SCAN+rVV10's, and its conduction-band bottom 0.02 eV above r²SCAN+rVV10's, whose gap is 0.68 eV with the supercell's settings. These values leave out spin–orbit coupling, which narrows the ground state's gap by 0.63 eV. Unless it is said below, a deep level stays put while those edges move, so its depth changes by that edge's shift.", "With r²SCAN+rVV10, VASP also relaxed the states that are stable or nearly so in a larger supercell, of 95 atoms whose images lie 15.2 Å apart, and corrected them likewise. That changed their energies by +0.37 eV at +4, +0.03 eV at +3, −0.19 eV at +2, −0.16 eV at +1, −0.18 eV at 0, +0.04 eV at −1 and −0.30 eV at −2. The results include those changes, while the structures, the relaxation that follows a capture and any other state's energy are the first cell's. Counting from the valence-band top, the first cell alone gave (+4/0) at 0.36 eV. Not all of that is settled. A still larger cell might move the formation energy by up to as much again, either way.", "No negative state was found to be stable in the gap (though the crossing (0/−2) lies only 0.02 eV inside the conduction band).", "At a charge of 0, it has 3 Te at 2.75 to 3.27 Å and 1 Bi at 2.88 Å, and one Te atom has moved 1.2 Å away from it. At a charge of +1, with one unpaired electron and 40% of the atoms' spin on one Te, it has 3 Te at 2.72 to 3.23 Å and 1 Bi at 2.96 Å, and one Te atom has moved 1.1 Å away from it. At a charge of +4, it has 6 Te at 2.99 to 3.02 Å and 2 Bi at 3.61 Å.", "At a charge of −2 it or the atoms near it can rearrange, but the best such structure that was found misses being stable by 0.04 eV where it comes nearest: it has 3 Bi at 2.86 to 3.32 Å and 2 Te at 3.20 to 3.34 Å, and one Bi atom has moved 2.3 Å away from it.", "At a charge of +1 the defect can capture an electron from the conduction-band bottom, which frees 0.62 eV. The atoms then move, by 8.0 amu^½ Å in mass-weighted distance, and give 0.27 eV to phonons, so the emission peaks at 0.36 eV. Of that relaxation, 0.04 eV is the correction for the cell's size, mostly for the ions' polarisation beyond it. The motion and its forces are only those within the cell. By the forces that set off that motion, the phonons' mean energy is 10 meV, and so the Huang–Rhys factor is 28. That makes the band 0.12 eV wide at half its height in the cold, and 0.28 eV at 300 K. The two states' parabolas cross 0.12 eV up, which is the classical barrier to capture without light. Any error in HSE06's gap passes into these energies. Stiff modes rule the phonons' mean energy, so the Huang–Rhys factor is a lower bound. In our tests in GaN, this method's emission peaks were 0.15 to 0.9 eV too low.", "Not every starting structure settled in the search for a distortion that traps a hole at a charge of −2, so a lower state at a charge of −1 may have been missed.", "The closed shell at a charge of +2 came out unstable beside a stable open one, from whose structure it wasn't started. So a lower form or spin of it may have been missed, and its energy and levels aren't settled. That charge may be the lowest in mid-gap, so the energy there isn't settled.", "These numbers aren't settled, and are only for information. The charges that came out stable are +4, +1 and 0. With the Fermi level at the valence-band top, the formation energy came out at 1.41 eV at a charge of +2. Counted from the valence-band top, the runs put the level (+4/+1) at 0.21 eV. In mid-gap the formation energy came out at 1.70 eV.", "Its structure at a charge of +2 isn't described here, and may differ by bonds that are broken or made. Each charge's spin was chosen in PBEsol, at a k-point that splits degenerate levels, so a higher one may be the true one. Only its likeliest places were calculated, so a lower one may have been missed. Only the nearest neighbours are listed, so longer bonds may be left out.", "The remaining notes are on the crystal's structure and ground state.", "Learned potentials relaxed some other structures of this formula and put them higher, and DFT didn't calculate them, so one may still be lower."]}, "run_times": {"this_property": ["Our DFT code, r²SCAN single point, 2 runs (5 atoms): 4 s (64 k-points) and 5 s (338 k-points) on 4 vCPUs (AMD EPYC).", "Our DFT code, r²SCAN single point with band energies, 3 runs (5 atoms): from 5 s (144 k-points, bands at 23 k-points) to 10 s (144 k-points, bands at 94 k-points) on 4 vCPUs (AMD EPYC), summing to 21 s.", "Our DFT code, HSE06 single point with band energies (5 atoms, 100 k-points, bands at 6 k-points): 66 s on 16 vCPUs (AMD EPYC).", "Our DFT code, r²SCAN DFPT Γ-point phonons, permittivity and Born charges with their ground state (5 atoms, 338 k-points, 3,136-point k-mesh for the density and further k-points of its own for the field's response): 84 s on 16 vCPUs (AMD EPYC).", "pydefect, finite-size charge corrections, 40 runs: 2 to 3 s each on 4 vCPUs, summing to 97 s.", "Its runs, timed or not, include those on the perfect crystal, and any on an element, but not those behind its hull of competing phases."]}}